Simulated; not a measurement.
{"formula": "Mo2O3", "space_group": "R-3c", "property": "relaxed structure and formation energy", "method": {"name": "r²SCAN+U (U = 2.7 eV on Mo)", "program": "our DFT code", "known_error": "On oxides and halides with a U in our tests, it missed measured formation enthalpies by 0.03 eV per atom and volumes by 1% on average. Its competing phases and elements may have used any of our builds. Put on one zero, their energies agreed within 0.13 meV per atom in nine of ten, but about one magnetic run in fifty ended in another state."}, "notes": ["A learned potential took the relaxation's first steps, and DFT finished it. No distortion of lower symmetry was looked for, except any that an order of spins or orbitals brings, so the crystal may be unstable against one.", "The hull is built from a list of measured and predicted phases of these elements, in the same method. Most of those were relaxed by a learned potential and then loosely by DFT, which in a few left the potential's cell as it was.", "The energies of the metals with a U, and of O₂, F₂ and Cl₂, each have a shift that is fitted to measured formation enthalpies.", "The formation energy is relative to Mo's fitted energy and O₂'s fitted energy.", "Our list of phases has no other structure of this formula, so none was compared.", "In r²SCAN+U, our DFT code puts Mo₂O₃, of which our lists have no measured sample, 0.2 eV per Mo below a mixture of Mo and MoO₂, with the metal at its fitted energy. VASP, whose U acts on other orbitals, puts it 0.1 eV above. So the energy of a reaction in which trivalent Mo changes its valence is unsure by a few tenths of an eV per Mo, which can bear on the energy above the hull.", "The gap in r²SCAN+U may be too narrow, but a U on Mo or W can also open a gap in a crystal that is really a metal.", "r²SCAN+U can choose the wrong magnetic order, or give one to a crystal that really has none."], "caution": "Some of these results are doubtful; see the notes after them.", "structure": {"cell": {"a": 5.293, "c": 14.885}, "sites": [["Mo", "12c", 0, 0, 0.1546], ["O", "18e", 0.3099, 0, 0.25]], "relaxed_in": "r²SCAN+U (U = 2.7 eV on Mo)", "before_relaxation": {"source": "a calculated one from the Open Quantum Materials Database", "space_group": "R-3c", "cell": {"a": 4.686, "c": 16.717}, "sites": [["Mo", "12c", 0, 0, 0.1633], ["O", "18e", 0.3349, 0, 0.25]]}}, "values": {"formation_energy_eV_per_atom": -1.926, "energy_above_hull_meV_per_atom": 0, "band_gap_eV": 3.4, "gap_is_direct": false, "least_direct_gap_eV": 3.45, "density_g_per_cm3": 6.62, "volume_Å3_per_atom": 12.04, "magnetic_order": "antiferromagnetic", "kind_of_order_is_decided_in_this_method": true, "net_moment_μB_per_formula_unit": 0.0, "dimensions_of_bonding": 3, "is_polar": false, "nearest_neighbours_Å": {"Mo–O": 2.11}, "neighbours": {"Mo": "6 O (3 at 2.11 and 3 at 2.17 Å) [MoO₆ octahedron, angles 82 to 97°]", "O": "4 Mo (2 at 2.11 and 2 at 2.17 Å)"}, "shortest_distances_of_other_pairs_Å": {"Mo–Mo": 2.84}, "lowest_mixture_of_other_formulas": [{"formula": "MoO2", "space_group": "P4_2/mnm", "share_of_atoms": 0.9, "formation_energy_eV_per_atom": -2.052, "structure_is_from": "the Materials Project"}, {"formula": "Mo", "share_of_atoms": 0.1}], "energy_above_that_mixture_meV_per_atom": -79}, "notes_on_the_results": {"notes": ["The crystal's relaxation moved far from the starting structure.", "Through its 6 O, Mo shares a face with 1 Mo, edges with 3 Mo, and corners with 9 Mo (Mo–O–Mo 123 to 133°).", "The relaxed crystal is itself among the listed phases, one built by analogy with a form of Cr₂O₃.", "The lowest calculated mixture of competing phases rests on the fitted energy of Mo, with which that metal's compounds are usually off by 0.1 eV for each of its atoms, and seldom by over 0.3. Alloys and other metal-rich compounds of Mo are left out in r²SCAN+U, and one of them might lower the mixture.", "Occupations of the d shells' natural orbitals, out of 1 for each spin, with U = 2.7 eV on Mo: Mo, majority 0.97 × 2, 0.95, 0.30 × 2 and minority 0.25 × 2, 0.14, 0.11 × 2.", "The band gap is indirect, from the zone-boundary point k = (0, 0.5, 1) to a point near k = (0.03, 0.04, 0.7). The least direct gap lies at a point near k = (0, 0.35, 0.8). Here k is in the reciprocal axes of the conventional cell.", "A U works against bonds between atoms of Mo or W, and favours moments in their place. In our tests the U stretched the Mo–Mo pairs of four halides 0.6 to 0.7 Å beyond their measured lengths, which r²SCAN alone missed by 0.2 to 0.3. It stretched two other crystals' by 0.2, and left several as they were. In this crystal, atoms of Mo or W have moments, and their polyhedra share edges or faces. Not all such neighbours really bond. But if these do, their moments, their couplings and the gap may be false, and a form with shorter bonds may be more stable. An oxide may also seem much more stable than it is: of 36 with such moments, the U lowered the energy above the hull in 28, and by over 100 meV per atom in 11."]}, "run_times": {"relaxation_and_ground_state": ["The learned potential PET-MAD, first guess at the structure, which DFT may not use (10 atoms): 14 s on 4 vCPUs (AMD EPYC).", "Our DFT code, r²SCAN+U single point, 21 runs (10 atoms): from 5 s (196 k-points, light settings) to 19 s (7×7×7 k-mesh, spin-polarised) on 4 vCPUs, summing to 3.3 min.", "Our DFT code, r²SCAN+U single point, 7 runs (20 atoms, spin-polarised, light settings): from 5 s to 9 s (both of those: 100 k-points) on 16 vCPUs (AMD EPYC), summing to 47 s.", "Our DFT code, r²SCAN+U relaxation, 2 runs: 4 s (10 atoms, 432 k-points, 7 steps) and 12 s (20 atoms, 48 k-points, spin-polarised, 8 steps) on 16 vCPUs (AMD EPYC).", "Our DFT code, r²SCAN+U relaxation, 8 runs (10 atoms, 108 k-points, spin-polarised): from 10 s (2 steps) to 23 s (9 steps) on 4 vCPUs (Intel Xeon), summing to 2.2 min.", "Our DFT code, r²SCAN+U single point (10 atoms, 196 k-points, spin-polarised, light settings): 30 s on 4 vCPUs (Intel Xeon).", "Our DFT code, r²SCAN+U single point with band energies (10 atoms, 7×7×7 k-mesh, bands at 67 k-points, spin-polarised): 12 s on 16 vCPUs (AMD EPYC).", "Our DFT code, r²SCAN+U single point with band energies, 2 runs (10 atoms, 7×7×7 k-mesh, spin-polarised): 20 s (bands at 34 k-points) and 21 s (bands at 15 k-points) on 4 vCPUs (Intel Xeon).", "Together these used 48 vCPU-minutes."]}}